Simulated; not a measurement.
{"formula": "PtCuAgAu", "space_group": "P4mm", "property": "relaxed structure and formation energy", "method": {"name": "r²SCAN", "program": "dft", "known_error": "On alloys and other crystals with few anions or none in our tests, it missed measured formation enthalpies by 0.05 eV per atom and volumes by 1.5% on average. Its competing phases and elements may have used any of our builds. Put on one zero, their energies agreed within 0.13 meV per atom in nine of ten, but about one magnetic run in fifty ended in another state."}, "notes": ["A learned potential took the relaxation's first steps, and DFT finished it. No distortion of lower symmetry was looked for, except any that an order of spins or orbitals brings, so the crystal may be unstable against one.", "The values with spin–orbit coupling rest on a further run, with no atom moved. All the others leave it out.", "The hull is built from a list of measured and predicted phases of these elements, in the same method. Most of those were relaxed by a learned potential and then loosely by DFT, which in a few left the potential's cell as it was.", "In our tests the cohesive energies of 22 transition metals missed by 0.4 eV per atom on average, and a compound carries its elements' errors in proportion.", "The states at the Fermi level are averaged over about 0.1 eV.", "The formation energy is relative to fcc Pt, fcc Cu, fcc Ag and fcc Au.", "Our list of phases has no other structure of this formula, so none was compared."], "values": {"formation_energy_eV_per_atom": -0.091, "energy_above_hull_meV_per_atom": 40, "cohesive_energy_eV_per_atom": 4.06, "band_gap_eV": 0.0, "states_at_fermi_level_per_eV_per_atom": 0.32, "unenhanced_sommerfeld_coefficient_mJ_per_K2_per_mol_of_atoms": 0.74, "density_g_per_cm3": 15.25, "volume_Å3_per_atom": 15.34, "magnetic_order": "none", "formation_energy_with_spin_orbit_eV_per_atom": -0.083, "band_gap_with_spin_orbit_eV": 0.0, "states_at_fermi_level_with_spin_orbit_per_eV_per_atom": 0.34, "dimensions_of_bonding": 3, "is_polar": true, "nearest_neighbours_Å": {"Pt–Cu": 2.6, "Cu–Au": 2.69, "Ag–Ag": 2.83}, "neighbours": {"Pt": "4 Cu at 2.60 Å, 4 Pt at 2.83 Å and 4 Ag at 2.86 Å [cuboctahedron]", "Cu": "4 Pt at 2.60 Å, 4 Au at 2.69 Å and 4 Cu at 2.83 Å [cuboctahedron]", "Ag": "4 Ag at 2.83 Å, 4 Pt at 2.86 Å and 4 Au at 2.93 Å [cuboctahedron]", "Au": "4 Cu at 2.69 Å, 4 Au at 2.83 Å and 4 Ag at 2.93 Å [cuboctahedron]"}, "shortest_distances_of_other_pairs_Å": {"Pt–Au": 3.45, "Cu–Ag": 3.71}, "lowest_mixture_of_other_formulas": [{"formula": "AgAu", "space_group": "P4/mmm", "share_of_atoms": 0.5, "formation_energy_eV_per_atom": -0.079, "structure_is_by_analogy": true}, {"formula": "PtCu", "space_group": "R-3m", "share_of_atoms": 0.5, "formation_energy_eV_per_atom": -0.184, "structure_is_from": "the Materials Project"}], "energy_above_that_mixture_meV_per_atom": 40}, "structure": {"cell": {"a": 2.833, "c": 7.644}, "sites": [["Pt", "1a", 0, 0, 0], ["Cu", "1b", 0.5, 0.5, 0.2173], ["Ag", "1b", 0.5, 0.5, 0.7323], ["Au", "1a", 0, 0, 0.4518]], "relaxed_in": "r²SCAN", "before_relaxation": {"source": "a calculated one from the Alexandria database", "space_group": "P4mm", "cell": {"a": 2.853, "c": 7.807}, "sites": [["Pt", "1a", 0, 0, 0], ["Cu", "1b", 0.5, 0.5, 0.218], ["Ag", "1b", 0.5, 0.5, 0.7336], ["Au", "1a", 0, 0, 0.4537]]}}, "notes_on_the_results": {"notes": ["No lower state came from starting with parallel spins."]}, "run_times": {"relaxation_and_ground_state": ["The learned potential PET-MAD, first guess at the structure, which DFT may not use (4 atoms): 15 s on 4 vCPUs (AMD EPYC).", "r²SCAN single point, 4 runs (4 atoms): from 7 s (486 k-points, light settings) to 12 s (128 k-points, spin-polarised) on 4 vCPUs (AMD EPYC), summing to 37 s.", "r²SCAN relaxation (4 atoms, 588 k-points, 5 steps): 12 s on 4 vCPUs (AMD EPYC).", "r²SCAN relaxation (4 atoms, 3,468 k-points, 6 steps): 13 s on 16 vCPUs (AMD EPYC).", "r²SCAN single point with band energies (4 atoms, 726 k-points, bands at 288 k-points): 22 s on 4 vCPUs (AMD EPYC).", "r²SCAN single point with density of states (4 atoms, 2,250 k-points): 27 s on 4 vCPUs (AMD EPYC).", "r²SCAN+SOC single point with density of states (4 atoms, 2,250 k-points): 26 s on 16 vCPUs (AMD EPYC).", "Together these used 18 vCPU-minutes."]}}